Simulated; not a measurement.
{"formula": "BaPd2", "space_group": "Fd-3m", "property": "relaxed structure and formation energy", "method": {"name": "r²SCAN", "program": "dft", "known_error": "On alloys and other crystals with few anions or none in our tests, it missed measured formation enthalpies by 0.05 eV per atom and volumes by 1.5% on average."}, "notes": ["A learned potential took the relaxation's first steps, and DFT finished it. No distortion of lower symmetry was looked for, except any that an order of spins or orbitals brings, so the crystal may be unstable against one.", "The hull is built from a list of measured and predicted phases of these elements, in the same method. Most of those were relaxed by a learned potential and then loosely by DFT, which in a few left the potential's cell as it was.", "In our tests the cohesive energies of 22 transition metals missed by 0.4 eV per atom on average, and a compound carries its elements' errors in proportion.", "The states at the Fermi level are averaged over about 0.1 eV.", "The formation energy is relative to bcc Ba and fcc Pd (ferromagnetic in r²SCAN, unlike the real metal; the moments lower it by about 10 meV per atom).", "Our list of phases has no other structure of this formula, so none was compared."], "structure": {"origin_choice": 2, "cell": {"a": 8.013}, "sites": [["Ba", "8a", 0.125, 0.125, 0.125], ["Pd", "16d", 0.5, 0.5, 0.5]], "relaxed_in": "r²SCAN", "before_relaxation": {"source": "a calculated one from the Materials Project", "space_group": "Fd-3m", "origin_choice": 2, "cell": {"a": 8.063}, "sites": [["Ba", "8a", 0.125, 0.125, 0.125], ["Pd", "16d", 0.5, 0.5, 0.5]]}}, "values": {"formation_energy_eV_per_atom": -0.648, "energy_above_hull_meV_per_atom": 0, "cohesive_energy_eV_per_atom": 4.06, "band_gap_eV": 0.0, "states_at_fermi_level_per_eV_per_atom": 0.19, "unenhanced_sommerfeld_coefficient_mJ_per_K2_per_mol_of_atoms": 0.44, "density_g_per_cm3": 9.04, "volume_Å3_per_atom": 21.44, "magnetic_order": "none", "dimensions_of_bonding": 3, "is_polar": false, "nearest_neighbours_Å": {"Pd–Pd": 2.83, "Ba–Pd": 3.32}, "neighbours": {"Ba": "12 Pd at 3.32 Å and 4 Ba at 3.47 Å", "Pd": "6 Pd at 2.83 Å and 6 Ba at 3.32 Å [icosahedron]"}, "lowest_mixture_of_other_formulas": [{"formula": "Ba2Pd3", "space_group": "Cmce", "share_of_atoms": 0.556, "formation_energy_eV_per_atom": -0.626, "structure_is_from": "OQMD"}, {"formula": "BaPd3", "space_group": "R-3m", "share_of_atoms": 0.444, "formation_energy_eV_per_atom": -0.511, "structure_is_from": "OQMD"}], "energy_above_that_mixture_meV_per_atom": -73}, "notes_on_the_results": {"notes": ["The relaxed crystal is itself among the listed phases, one from the Materials Project, and the Materials Project or the COD lists a sample in its space group.", "No lower state came from starting with parallel spins.", "It has no gap, as the valence and conduction bands overlap, by at least 0.63 eV."]}, "run_times": {"relaxation_and_ground_state": ["r²SCAN single point, 5 runs (6 atoms): from 2 s (7×7×7 k-mesh, light settings) to 15 s (4×4×4 k-mesh, spin-polarised) on 4 vCPUs (AMD EPYC), summing to 31 s.", "r²SCAN relaxation (6 atoms, 7×7×7 k-mesh, 4 steps): 7 s on 4 vCPUs (AMD EPYC).", "r²SCAN single point with band energies, 4 runs (6 atoms, 7×7×7 k-mesh): from 3 s (bands at 9 k-points) to 10 s (bands at 200 k-points) on 4 vCPUs (AMD EPYC), summing to 21 s.", "Together these used 3.9 vCPU-minutes."]}}